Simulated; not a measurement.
{"formula": "Zn2GaO2N", "space_group": "Cmc2_1", "property": "Raman spectrum", "method": {"name": "harmonic modes at Γ, from force constants, Born charges and Raman tensors by perturbation theory in r²SCAN, with Placzek's formula for a powder's areas at 532 nm and 300 K, off resonance", "program": "The DFT code, with our own scripts for the modes, their symmetries and their areas", "known_error": "In our tests on 40 insulators, half of 110 measured Raman lines were met within 1.4%, and nine in ten within 7%; the line of largest area was the one that is measured strongest in 8 of 10 crystals (whose spectra we took from memory), and no efficiency was set against a measured one."}, "notes": ["Strongest means of largest area. Widths aren't calculated, and a narrow line may stand taller.", "Only a few kinds of bond are examined in naming a mode's motion, so it may also stretch others.", "The remaining notes are on the crystal's structure and ground state.", "The gap of an oxide of Zn, Cd, In or tetravalent Sn in r²SCAN is often half the real one."], "caution": "Some of these results are doubtful; see the notes after them.", "values": {"lines_allowed_by_symmetry": 33, "strongest_line_cm-1": 265, "strongest_line_percent_of_area": 48, "strongest_line_efficiency_1e-9_per_cm_per_sr": 150, "total_efficiency_1e-9_per_cm_per_sr": 310, "lines": [{"frequency_cm-1": 106, "symmetry": "A2", "area_percent_of_strongest": 3, "kinetic_energy_and_motion": "Zn 70%, Ga 17%"}, {"frequency_cm-1": 107, "symmetry": "A1", "area_percent_of_strongest": 8, "kinetic_energy_and_motion": "Zn 69%, Ga 19%"}, {"frequency_cm-1": 147, "symmetry": "B1", "area_percent_of_strongest": "<1", "kinetic_energy_and_motion": "Zn 95%"}, {"frequency_cm-1": 150, "symmetry": "A2", "area_percent_of_strongest": "<1", "kinetic_energy_and_motion": "Zn 93%"}, {"frequency_cm-1": 158, "symmetry": "B2", "area_percent_of_strongest": "<1", "kinetic_energy_and_motion": "Zn 75%, Ga 18%"}, {"frequency_cm-1": 167, "symmetry": "A2", "area_percent_of_strongest": "<1", "kinetic_energy_and_motion": "Zn 72%, Ga 21%"}, {"frequency_cm-1": 172, "symmetry": "A1", "area_percent_of_strongest": 2, "kinetic_energy_and_motion": "Zn 55%, Ga 39%"}, {"frequency_cm-1": 175, "symmetry": "B2", "area_percent_of_strongest": "<1", "kinetic_energy_and_motion": "Zn 63%, Ga 31%"}, {"frequency_cm-1": 200, "symmetry": "B1", "area_percent_of_strongest": "<1", "kinetic_energy_and_motion": "Zn 91%"}, {"frequency_cm-1": 204, "symmetry": "A1", "area_percent_of_strongest": 7, "kinetic_energy_and_motion": "Zn 60%, Ga 35%"}, {"frequency_cm-1": 236, "symmetry": "A2", "area_percent_of_strongest": "<1", "kinetic_energy_and_motion": "Ga 49%, Zn 47%"}, {"frequency_cm-1": 237, "symmetry": "B1", "area_percent_of_strongest": "<1", "kinetic_energy_and_motion": "Ga 52%, Zn 43%"}, {"frequency_cm-1": 251, "symmetry": "B2", "area_percent_of_strongest": "<1", "kinetic_energy_and_motion": "Zn 64%, Ga 33%"}, {"frequency_cm-1": 265, "symmetry": "A1", "area_percent_of_strongest": 100, "kinetic_energy_and_motion": "Ga 50%, Zn 46%"}, {"frequency_cm-1": 307, "symmetry": "B2", "area_percent_of_strongest": "<1", "kinetic_energy_and_motion": "Ga 66%, Zn 31%"}, {"frequency_cm-1": 370, "symmetry": "A1", "area_percent_of_strongest": 3, "kinetic_energy_and_motion": "O 85%"}, {"frequency_cm-1": 404, "symmetry": "A2", "area_percent_of_strongest": "<1", "kinetic_energy_and_motion": "O 90%"}, {"frequency_cm-1": 409, "symmetry": "B2", "area_percent_of_strongest": "<1", "kinetic_energy_and_motion": "O 84%"}, {"frequency_cm-1": 412, "symmetry": "B1", "area_percent_of_strongest": "<1", "kinetic_energy_and_motion": "O 89%"}, {"frequency_cm-1": 430, "symmetry": "B1", "area_percent_of_strongest": "<1", "kinetic_energy_and_motion": "O 87%"}, {"frequency_cm-1": 432, "symmetry": "A1", "area_percent_of_strongest": 4, "kinetic_energy_and_motion": "O 85%"}, {"frequency_cm-1": 458, "symmetry": "A2", "area_percent_of_strongest": 8, "kinetic_energy_and_motion": "O 91%"}, {"frequency_cm-1": 465, "symmetry": "B2", "area_percent_of_strongest": "<1", "kinetic_energy_and_motion": "O 95%"}, {"frequency_cm-1": 501, "symmetry": "A2", "area_percent_of_strongest": 3, "kinetic_energy_and_motion": "O 87%; stretches Ga–O"}, {"frequency_cm-1": 514, "symmetry": "B1", "area_percent_of_strongest": 1, "kinetic_energy_and_motion": "O 79%; stretches Ga–O"}, {"frequency_cm-1": 526, "symmetry": "B2", "area_percent_of_strongest": 4, "kinetic_energy_and_motion": "O 88%; stretches Ga–O"}, {"frequency_cm-1": 555, "symmetry": "A1", "area_percent_of_strongest": 6, "kinetic_energy_and_motion": "O 92%; stretches Ga–O"}, {"frequency_cm-1": 574, "symmetry": "A2", "area_percent_of_strongest": 2, "kinetic_energy_and_motion": "N 82%"}, {"frequency_cm-1": 604, "symmetry": "B1", "area_percent_of_strongest": 2, "kinetic_energy_and_motion": "N 74%, O 22%"}, {"frequency_cm-1": 629, "symmetry": "A1", "area_percent_of_strongest": 17, "kinetic_energy_and_motion": "N 88%; stretches Ga–N"}, {"frequency_cm-1": 651, "symmetry": "B2", "area_percent_of_strongest": 8, "kinetic_energy_and_motion": "N 83%; stretches Ga–N"}, {"frequency_cm-1": 694, "symmetry": "A1", "area_percent_of_strongest": 18, "kinetic_energy_and_motion": "N 88%; stretches Ga–N"}, {"frequency_cm-1": 721, "symmetry": "B2", "area_percent_of_strongest": 3, "kinetic_energy_and_motion": "N 94%; stretches Ga–N"}], "optical_modes_by_where_symmetry_allows_them": {"Raman": "8A2", "Raman and infrared": "9A1 + 7B1 + 9B2"}, "mean_electronic_permittivity": 4.7}, "structure": {"cell": {"a": 9.607, "b": 5.59, "c": 5.229}, "sites": [["Zn", "8b", 0.1613, 0.1707, 0], ["Ga", "4a", 0, 0.3443, 0.4941], ["O", "8b", 0.1602, 0.1729, 0.6118], ["N", "4a", 0, 0.3433, 0.1331]], "relaxed_in": "r²SCAN", "starting_structure": "a calculated one from the Alexandria database"}, "ground_state": {"method": "r²SCAN", "program": "dft", "energy_above_hull_meV_per_atom": 18, "magnetic_order": "none"}, "notes_on_the_results": {"notes": ["In the vibration at 265 cm⁻¹, with the largest move of an atom taken as 0.1 Å, the first-order changes of length include +0.04 to +0.06 Å for Ga–N (1.89 Å long), −0.02 Å for Ga–O (1.91 Å long), +0.07 Å for Zn–N (1.95 Å long) and −0.06 to −0.02 Å for Zn–O (2.01 to 2.03 Å long, and changing most at 2.01).", "With a least direct gap of only 1.57 eV in r²SCAN, the Raman strengths are rough, and in our test a gap of 1.2 eV gave ZnO the wrong strongest line. They grow fast as a gap narrows, so any error in the gap shows in them, and a laser of 2.33 eV that is near the real gap, or above it, gives other strengths, by resonance.", "Polar modes are given at their transverse frequencies, with only the Raman area that is scattered within about 15 cm⁻¹ of those. Their longitudinal and oblique waves scatter at other frequencies, up to 739 cm⁻¹, and are left out of the lines, the total and the shares.", "A separate calculation of its harmonic spectrum, by frozen waves, found no imaginary mode at its own wavevectors."]}, "run_times": {"this_property": ["r²SCAN DFPT Γ-point phonons, permittivity and Born charges with their ground state (12 atoms, 5×5×5 k-mesh, further k-points of its own for the field's response): 4.1 min on 4 vCPUs (Intel Xeon Platinum 8488C).", "r²SCAN DFPT Raman tensors and χ⁽²⁾ with their ground state (12 atoms, 80 k-points, 8×8×8 k-mesh for the density and further k-points of its own for the field's response): 4.1 min on 16 vCPUs (AMD EPYC).", "Together these used 82 vCPU-minutes."]}}